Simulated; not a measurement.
{"series": "Core levels after adsorption of SiMe3Cl on hydroxylated crystalline oxides", "what_changes": "the oxide", "about": "These values are gathered from the members' own records, and the series may have further members that aren't given here. A pair of members is compared in the methods that have both. The methods disagree on it if two put it in opposite orders, each by more than any stated margin, and it's otherwise too close to tell if one is within that margin. Signs are counted likewise. A percentage is null where the mean size is within the margin. Agreement between methods doesn't show that they're right.", "quantities": [{"quantity": "Si 2p3/2 binding energy from the clean face's vacuum level, in eV", "methods_and_checks": ["Plane-wave PAW DFT in VASP 6.6.1, as the difference of total energies with and without a core hole, corrected on a surface for the hole's periodic images. Each functional takes the same structure, which r²SCAN+rVV10 in our DFT code relaxed, mostly from a learned potential's proposal. Each element's binding energies are tied to one measured line, so the functionals' agreement on their size shows little, and it's their changes between members that test them. The runs have a frozen core, and on our test molecules r²SCAN's 2p shifts of Al, Si, P and S were on average 6 to 7% larger than all-electron PySCF's, by up to 0.6 eV, and some metals' were off by as large a share or more. A small shift whose initial- and final-state parts nearly cancel can be off by a larger one. A member with unlike atoms of an element gives the sort that its note names. Unless the quantity names an element, that atom can be of another element from one member to the next, as the one that binds comes first. Outside metals each face has its own zero, its vacuum level, so a change of binding energy between faces includes that of their potentials, and spectra wouldn't show it as it stands. Members can differ in their site and coverage, and their own records have the known errors."], "members": [{"member": "hydroxylated monoclinic ZrO₂(-111), with 4.5 bridging OH per nm²", "note": "2p3/2 of Si in SiMe3Cl, bonded to 3 C and Cl; its sort is unchecked against measurements", "r²SCAN": 106.43, "HSE06": 106.49, "PBEsol": 106.35}, {"member": "hydroxylated monoclinic HfO₂(-111), with 2.3 terminal OH and 2.3 bridging OH per nm²", "note": "2p3/2 of Si in SiMe3Cl, bonded to 3 C and Cl; its sort is unchecked against measurements", "r²SCAN": 106.77, "HSE06": 106.82, "PBEsol": 106.68}], "agreement": {"margin": 0.1, "all methods": {"on_each_member's_sign": {"agree": 2, "disagree": 0}, "on_each_pair's_order": {"agree": 1, "disagree": 0}}, "HSE06 against r²SCAN": {"on_each_member's_sign": {"agree": 2, "disagree": 0}, "on_each_pair's_order": {"agree": 1, "disagree": 0}, "mean_difference": 0.055, "mean_absolute_difference_as_percent_of_the_mean_size": 0.1, "mean_absolute_difference_in_changes_between_members_as_percent_of_their_mean_size": 2.9}, "PBEsol against r²SCAN": {"on_each_member's_sign": {"agree": 2, "disagree": 0}, "on_each_pair's_order": {"agree": 1, "disagree": 0}, "mean_difference": -0.085, "mean_absolute_difference_as_percent_of_the_mean_size": 0.1, "mean_absolute_difference_in_changes_between_members_as_percent_of_their_mean_size": 2.9}}}, {"quantity": "shift from free SiMe3Cl's Si bonded to 3 C and Cl, in eV", "methods_and_checks": ["Plane-wave PAW DFT in VASP 6.6.1, as the difference of total energies with and without a core hole, corrected on a surface for the hole's periodic images. Each functional takes the same structure, which r²SCAN+rVV10 in our DFT code relaxed, mostly from a learned potential's proposal. Each element's binding energies are tied to one measured line, so the functionals' agreement on their size shows little, and it's their changes between members that test them. The runs have a frozen core, and on our test molecules r²SCAN's 2p shifts of Al, Si, P and S were on average 6 to 7% larger than all-electron PySCF's, by up to 0.6 eV, and some metals' were off by as large a share or more. A small shift whose initial- and final-state parts nearly cancel can be off by a larger one. A member with unlike atoms of an element gives the sort that its note names. Unless the quantity names an element, that atom can be of another element from one member to the next, as the one that binds comes first. Outside metals each face has its own zero, its vacuum level, so a change of binding energy between faces includes that of their potentials, and spectra wouldn't show it as it stands. Members can differ in their site and coverage, and their own records have the known errors."], "members": [{"member": "hydroxylated monoclinic ZrO₂(-111), with 4.5 bridging OH per nm²", "note": "2p3/2 of Si in SiMe3Cl, bonded to 3 C and Cl; counted from free SiMe3Cl's Si bonded to 3 C and Cl; its sort is unchecked against measurements", "r²SCAN": -0.48, "HSE06": -0.46, "PBEsol": -0.54}, {"member": "hydroxylated monoclinic HfO₂(-111), with 2.3 terminal OH and 2.3 bridging OH per nm²", "note": "2p3/2 of Si in SiMe3Cl, bonded to 3 C and Cl; counted from free SiMe3Cl's Si bonded to 3 C and Cl; its sort is unchecked against measurements", "r²SCAN": -0.15, "HSE06": -0.13, "PBEsol": -0.21}], "agreement": {"margin": 0.1, "all methods": {"on_each_member's_sign": {"agree": 2, "disagree": 0}, "on_each_pair's_order": {"agree": 1, "disagree": 0}}, "HSE06 against r²SCAN": {"on_each_member's_sign": {"agree": 2, "disagree": 0}, "on_each_pair's_order": {"agree": 1, "disagree": 0}, "mean_difference": 0.02, "mean_absolute_difference_as_percent_of_the_mean_size": 6.3, "mean_absolute_difference_in_changes_between_members_as_percent_of_their_mean_size": 0.0}, "PBEsol against r²SCAN": {"on_each_member's_sign": {"agree": 2, "disagree": 0}, "on_each_pair's_order": {"agree": 1, "disagree": 0}, "mean_difference": -0.06, "mean_absolute_difference_as_percent_of_the_mean_size": 19.0, "mean_absolute_difference_in_changes_between_members_as_percent_of_their_mean_size": 0.0}}}, {"quantity": "Cl 2p3/2 binding energy from the clean face's vacuum level, in eV", "methods_and_checks": ["Plane-wave PAW DFT in VASP 6.6.1, as the difference of total energies with and without a core hole, corrected on a surface for the hole's periodic images. Each functional takes the same structure, which r²SCAN+rVV10 in our DFT code relaxed, mostly from a learned potential's proposal. Each element's binding energies are tied to one measured line, so the functionals' agreement on their size shows little, and it's their changes between members that test them. The runs have a frozen core, and on our test molecules r²SCAN's 2p shifts of Al, Si, P and S were on average 6 to 7% larger than all-electron PySCF's, by up to 0.6 eV, and some metals' were off by as large a share or more. A small shift whose initial- and final-state parts nearly cancel can be off by a larger one. A member with unlike atoms of an element gives the sort that its note names. Unless the quantity names an element, that atom can be of another element from one member to the next, as the one that binds comes first. Outside metals each face has its own zero, its vacuum level, so a change of binding energy between faces includes that of their potentials, and spectra wouldn't show it as it stands. Members can differ in their site and coverage, and their own records have the known errors."], "members": [{"member": "hydroxylated monoclinic ZrO₂(-111), with 4.5 bridging OH per nm²", "note": "2p3/2 of Cl in SiMe3Cl, bonded to Si, and to Zr of the surface; its sort is unchecked against measurements", "r²SCAN": 204.79, "HSE06": 204.78, "PBEsol": 204.73}, {"member": "hydroxylated monoclinic HfO₂(-111), with 2.3 terminal OH and 2.3 bridging OH per nm²", "note": "2p3/2 of Cl in SiMe3Cl, bonded to Si, and to Hf of the surface; its sort is unchecked against measurements", "r²SCAN": 205.27, "HSE06": 205.26, "PBEsol": 205.2}], "agreement": {"margin": 0.1, "all methods": {"on_each_member's_sign": {"agree": 2, "disagree": 0}, "on_each_pair's_order": {"agree": 1, "disagree": 0}}, "HSE06 against r²SCAN": {"on_each_member's_sign": {"agree": 2, "disagree": 0}, "on_each_pair's_order": {"agree": 1, "disagree": 0}, "mean_difference": -0.01, "mean_absolute_difference_as_percent_of_the_mean_size": 0.0, "mean_absolute_difference_in_changes_between_members_as_percent_of_their_mean_size": 0.0}, "PBEsol against r²SCAN": {"on_each_member's_sign": {"agree": 2, "disagree": 0}, "on_each_pair's_order": {"agree": 1, "disagree": 0}, "mean_difference": -0.065, "mean_absolute_difference_as_percent_of_the_mean_size": 0.0, "mean_absolute_difference_in_changes_between_members_as_percent_of_their_mean_size": 2.1}}}, {"quantity": "shift from free SiMe3Cl's Cl bonded to Si, in eV", "methods_and_checks": ["Plane-wave PAW DFT in VASP 6.6.1, as the difference of total energies with and without a core hole, corrected on a surface for the hole's periodic images. Each functional takes the same structure, which r²SCAN+rVV10 in our DFT code relaxed, mostly from a learned potential's proposal. Each element's binding energies are tied to one measured line, so the functionals' agreement on their size shows little, and it's their changes between members that test them. The runs have a frozen core, and on our test molecules r²SCAN's 2p shifts of Al, Si, P and S were on average 6 to 7% larger than all-electron PySCF's, by up to 0.6 eV, and some metals' were off by as large a share or more. A small shift whose initial- and final-state parts nearly cancel can be off by a larger one. A member with unlike atoms of an element gives the sort that its note names. Unless the quantity names an element, that atom can be of another element from one member to the next, as the one that binds comes first. Outside metals each face has its own zero, its vacuum level, so a change of binding energy between faces includes that of their potentials, and spectra wouldn't show it as it stands. Members can differ in their site and coverage, and their own records have the known errors."], "members": [{"member": "hydroxylated monoclinic ZrO₂(-111), with 4.5 bridging OH per nm²", "note": "2p3/2 of Cl in SiMe3Cl, bonded to Si, and to Zr of the surface; counted from free SiMe3Cl's Cl bonded to Si; its sort is unchecked against measurements", "r²SCAN": -0.53, "HSE06": -0.52, "PBEsol": -0.59}, {"member": "hydroxylated monoclinic HfO₂(-111), with 2.3 terminal OH and 2.3 bridging OH per nm²", "note": "2p3/2 of Cl in SiMe3Cl, bonded to Si, and to Hf of the surface; counted from free SiMe3Cl's Cl bonded to Si; its sort is unchecked against measurements", "r²SCAN": -0.05, "HSE06": -0.04, "PBEsol": -0.12}], "agreement": {"margin": 0.1, "all methods": {"on_each_member's_sign": {"agree": 1, "disagree": 0, "too_close_to_tell": 1}, "on_each_pair's_order": {"agree": 1, "disagree": 0}}, "HSE06 against r²SCAN": {"on_each_member's_sign": {"agree": 1, "disagree": 0, "too_close_to_tell": 1}, "on_each_pair's_order": {"agree": 1, "disagree": 0}, "mean_difference": 0.01, "mean_absolute_difference_as_percent_of_the_mean_size": 3.4, "mean_absolute_difference_in_changes_between_members_as_percent_of_their_mean_size": 0.0}, "PBEsol against r²SCAN": {"on_each_member's_sign": {"agree": 1, "disagree": 0, "too_close_to_tell": 1}, "on_each_pair's_order": {"agree": 1, "disagree": 0}, "mean_difference": -0.065, "mean_absolute_difference_as_percent_of_the_mean_size": 22.4, "mean_absolute_difference_in_changes_between_members_as_percent_of_their_mean_size": 2.1}}}, {"quantity": "C 1s binding energy from the clean face's vacuum level, in eV", "methods_and_checks": ["Plane-wave PAW DFT in VASP 6.6.1, as the difference of total energies with and without a core hole, corrected on a surface for the hole's periodic images. Each functional takes the same structure, which r²SCAN+rVV10 in our DFT code relaxed, mostly from a learned potential's proposal. Each element's binding energies are tied to one measured line, so the functionals' agreement on their size shows little, and it's their changes between members that test them. The runs have a frozen core, and on our test molecules r²SCAN's 2p shifts of Al, Si, P and S were on average 6 to 7% larger than all-electron PySCF's, by up to 0.6 eV, and some metals' were off by as large a share or more. A small shift whose initial- and final-state parts nearly cancel can be off by a larger one. A member with unlike atoms of an element gives the sort that its note names. Unless the quantity names an element, that atom can be of another element from one member to the next, as the one that binds comes first. Outside metals each face has its own zero, its vacuum level, so a change of binding energy between faces includes that of their potentials, and spectra wouldn't show it as it stands. Members can differ in their site and coverage, and their own records have the known errors."], "members": [{"member": "hydroxylated monoclinic ZrO₂(-111), with 4.5 bridging OH per nm²", "note": "1s of C in SiMe3Cl, bonded to 3 H and Si; its sort is unchecked against measurements", "r²SCAN": 289.85, "HSE06": 289.89, "PBEsol": 289.84}, {"member": "hydroxylated monoclinic HfO₂(-111), with 2.3 terminal OH and 2.3 bridging OH per nm²", "note": "1s of C in SiMe3Cl, bonded to 3 H and Si; its sort is unchecked against measurements", "r²SCAN": 289.53, "HSE06": 289.57, "PBEsol": 289.51}], "agreement": {"margin": 0.1, "all methods": {"on_each_member's_sign": {"agree": 2, "disagree": 0}, "on_each_pair's_order": {"agree": 1, "disagree": 0}}, "HSE06 against r²SCAN": {"on_each_member's_sign": {"agree": 2, "disagree": 0}, "on_each_pair's_order": {"agree": 1, "disagree": 0}, "mean_difference": 0.04, "mean_absolute_difference_as_percent_of_the_mean_size": 0.0, "mean_absolute_difference_in_changes_between_members_as_percent_of_their_mean_size": 0.0}, "PBEsol against r²SCAN": {"on_each_member's_sign": {"agree": 2, "disagree": 0}, "on_each_pair's_order": {"agree": 1, "disagree": 0}, "mean_difference": -0.015, "mean_absolute_difference_as_percent_of_the_mean_size": 0.0, "mean_absolute_difference_in_changes_between_members_as_percent_of_their_mean_size": 3.1}}}, {"quantity": "shift from free SiMe3Cl's C bonded to 3 H and Si, in eV", "methods_and_checks": ["Plane-wave PAW DFT in VASP 6.6.1, as the difference of total energies with and without a core hole, corrected on a surface for the hole's periodic images. Each functional takes the same structure, which r²SCAN+rVV10 in our DFT code relaxed, mostly from a learned potential's proposal. Each element's binding energies are tied to one measured line, so the functionals' agreement on their size shows little, and it's their changes between members that test them. The runs have a frozen core, and on our test molecules r²SCAN's 2p shifts of Al, Si, P and S were on average 6 to 7% larger than all-electron PySCF's, by up to 0.6 eV, and some metals' were off by as large a share or more. A small shift whose initial- and final-state parts nearly cancel can be off by a larger one. A member with unlike atoms of an element gives the sort that its note names. Unless the quantity names an element, that atom can be of another element from one member to the next, as the one that binds comes first. Outside metals each face has its own zero, its vacuum level, so a change of binding energy between faces includes that of their potentials, and spectra wouldn't show it as it stands. Members can differ in their site and coverage, and their own records have the known errors."], "members": [{"member": "hydroxylated monoclinic ZrO₂(-111), with 4.5 bridging OH per nm²", "note": "1s of C in SiMe3Cl, bonded to 3 H and Si; counted from free SiMe3Cl's C bonded to 3 H and Si; its sort is unchecked against measurements", "r²SCAN": -0.3, "HSE06": -0.28, "PBEsol": -0.35}, {"member": "hydroxylated monoclinic HfO₂(-111), with 2.3 terminal OH and 2.3 bridging OH per nm²", "note": "1s of C in SiMe3Cl, bonded to 3 H and Si; counted from free SiMe3Cl's C bonded to 3 H and Si; its sort is unchecked against measurements", "r²SCAN": -0.62, "HSE06": -0.6, "PBEsol": -0.68}], "agreement": {"margin": 0.1, "all methods": {"on_each_member's_sign": {"agree": 2, "disagree": 0}, "on_each_pair's_order": {"agree": 1, "disagree": 0}}, "HSE06 against r²SCAN": {"on_each_member's_sign": {"agree": 2, "disagree": 0}, "on_each_pair's_order": {"agree": 1, "disagree": 0}, "mean_difference": 0.02, "mean_absolute_difference_as_percent_of_the_mean_size": 4.3, "mean_absolute_difference_in_changes_between_members_as_percent_of_their_mean_size": 0.0}, "PBEsol against r²SCAN": {"on_each_member's_sign": {"agree": 2, "disagree": 0}, "on_each_pair's_order": {"agree": 1, "disagree": 0}, "mean_difference": -0.055, "mean_absolute_difference_as_percent_of_the_mean_size": 12.0, "mean_absolute_difference_in_changes_between_members_as_percent_of_their_mean_size": 3.1}}}, {"quantity": "shift from the substrate's own line, of a surface atom that the species has changed, in eV", "methods_and_checks": ["Plane-wave PAW DFT in VASP 6.6.1, as the difference of total energies with and without a core hole, corrected on a surface for the hole's periodic images. Each functional takes the same structure, which r²SCAN+rVV10 in our DFT code relaxed, mostly from a learned potential's proposal. Each element's binding energies are tied to one measured line, so the functionals' agreement on their size shows little, and it's their changes between members that test them. The runs have a frozen core, and on our test molecules r²SCAN's 2p shifts of Al, Si, P and S were on average 6 to 7% larger than all-electron PySCF's, by up to 0.6 eV, and some metals' were off by as large a share or more. A small shift whose initial- and final-state parts nearly cancel can be off by a larger one. A member with unlike atoms of an element gives the sort that its note names. Unless the quantity names an element, that atom can be of another element from one member to the next, as the one that binds comes first. Outside metals each face has its own zero, its vacuum level, so a change of binding energy between faces includes that of their potentials, and spectra wouldn't show it as it stands. Members can differ in their site and coverage, and their own records have the known errors."], "members": [{"member": "hydroxylated monoclinic ZrO₂(-111), with 4.5 bridging OH per nm²", "note": "3d5/2 of surface Zr bonded to 6 O, and to Cl of the species; its sort is unchecked against measurements", "r²SCAN": -0.19, "HSE06": -0.2, "PBEsol": -0.17}, {"member": "hydroxylated monoclinic HfO₂(-111), with 2.3 terminal OH and 2.3 bridging OH per nm²", "note": "4f7/2 of surface Hf bonded to 6 O, and to Cl of the species; its sort is unchecked against measurements", "r²SCAN": 0.29, "HSE06": 0.32, "PBEsol": 0.27}], "agreement": {"margin": 0.1, "all methods": {"on_each_member's_sign": {"agree": 2, "disagree": 0}, "on_each_pair's_order": {"agree": 1, "disagree": 0}}, "HSE06 against r²SCAN": {"on_each_member's_sign": {"agree": 2, "disagree": 0}, "on_each_pair's_order": {"agree": 1, "disagree": 0}, "mean_difference": 0.01, "mean_absolute_difference_as_percent_of_the_mean_size": 8.3, "mean_absolute_difference_in_changes_between_members_as_percent_of_their_mean_size": 8.3}, "PBEsol against r²SCAN": {"on_each_member's_sign": {"agree": 2, "disagree": 0}, "on_each_pair's_order": {"agree": 1, "disagree": 0}, "mean_difference": 0.0, "mean_absolute_difference_as_percent_of_the_mean_size": 8.3, "mean_absolute_difference_in_changes_between_members_as_percent_of_their_mean_size": 8.3}}}]}